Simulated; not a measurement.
{"formula": "BaAuGa3", "space_group": "I4mm", "property": "relaxed structure and formation energy", "method": {"name": "r²SCAN", "program": "our DFT code", "known_error": "On alloys and other crystals with few anions or none in our tests, it missed measured formation enthalpies by 0.05 eV per atom and volumes by 1.5% on average. Its competing phases and elements may have used one too. Put on one zero, their energies agreed within 0.13 meV per atom in nine of ten, but about one magnetic run in fifty ended in another state."}, "notes": ["A learned potential took the relaxation's first steps, and DFT finished it. No distortion of lower symmetry was looked for, except any that an order of spins or orbitals brings, so the crystal may be unstable against one.", "The values with spin–orbit coupling rest on a further run, with no atom moved. All the others leave it out. In our tests on six compounds, our DFT code and VASP differed by 0.01 eV per atom on average in the coupling's effect on the formation energy.", "The hull is built from a list of measured and predicted phases of these elements, in the same method. Most of those were relaxed by a learned potential and then loosely by DFT, which in a few left the potential's cell as it was.", "In our tests the cohesive energies of 22 transition metals missed by 0.4 eV per atom on average, and a compound carries its elements' errors in proportion.", "The states at the Fermi level are averaged over about 0.1 eV.", "A label such as Ga1 counts that element's sites, in the structure's order.", "The formation energy is relative to bcc Ba, fcc Au and α-Ga."], "structure": {"cell": {"a": 4.521, "c": 11.066}, "sites": [["Ba", "2a", 0, 0, 0], ["Au", "2a", 0, 0, 0.3714], ["Ga", "2a", 0, 0, 0.6131], ["Ga", "4b", 0, 0.5, 0.2474]], "relaxed_in": "r²SCAN", "before_relaxation": {"source": "a calculated one from the Alexandria database", "space_group": "I4mm", "cell": {"a": 4.604, "c": 11.058}, "sites": [["Ba", "2a", 0, 0, 0], ["Au", "2a", 0, 0, 0.3711], ["Ga", "2a", 0, 0, 0.6126], ["Ga", "4b", 0, 0.5, 0.2461]]}}, "values": {"formation_energy_eV_per_atom": -0.58, "energy_above_hull_meV_per_atom": 14, "cohesive_energy_eV_per_atom": 3.38, "band_gap_eV": 0.0, "states_at_fermi_level_per_eV_per_atom": 0.4, "unenhanced_sommerfeld_coefficient_mJ_per_K2_per_mol_of_atoms": 0.94, "density_g_per_cm3": 7.98, "volume_Å3_per_atom": 22.61, "magnetic_order": "none", "formation_energy_with_spin_orbit_eV_per_atom": -0.591, "band_gap_with_spin_orbit_eV": 0.0, "states_at_fermi_level_with_spin_orbit_per_eV_per_atom": 0.4, "dimensions_of_bonding": 3, "is_polar": true, "nearest_neighbours_Å": {"Au–Ga": 2.64, "Ba–Ga": 3.43}, "neighbours": {"Ba": "12 Ga (4 at 3.43, 4 at 3.55 and 4 at 3.60 Å) and 4 Au at 3.50 Å", "Au": "5 Ga (4 at 2.64 and 1 at 2.67 Å) and 4 Ba at 3.50 Å", "Ga1": "1 Au at 2.67 Å, 4 Ga at 2.71 Å and 4 Ba at 3.43 Å", "Ga2": "2 Au at 2.64 Å, 6 Ga (2 at 2.71 and 4 at 3.20 Å) and 4 Ba (2 at 3.55 and 2 at 3.60 Å) [distorted cuboctahedron]"}, "lowest_mixture_of_other_formulas": [{"formula": "Ba2AuGa7", "space_group": "P4mm", "share_of_atoms": 0.5, "formation_energy_eV_per_atom": -0.545, "structure_is_by_analogy": true}, {"formula": "Ba2Au3Ga5", "space_group": "Ibam", "share_of_atoms": 0.5, "formation_energy_eV_per_atom": -0.602, "structure_is_from": "OQMD"}], "energy_above_that_mixture_meV_per_atom": -7}, "notes_on_the_results": {"notes": ["The crystal lies 14 meV per atom above another structure of this formula, one built by analogy with a form of BaAuCd₃, in space group Cmcm. That structure has a formation energy of −0.594 eV per atom and 22.5 Å³ per atom, and is listed with 10 atoms in its primitive cell. On its own mesh of k-points, that structure's gap is zero in r²SCAN.", "The relaxed crystal is itself among the listed phases, one from Alexandria.", "No moments survive from a start with parallel spins."]}, "run_times": {"relaxation_and_ground_state": ["The learned potential PET-MAD, first guess at the structure, which DFT may not use (5 atoms): 12 s on 4 vCPUs (Intel Xeon).", "Our DFT code, r²SCAN single point, 4 runs (5 atoms): from 10 s (288 k-points, light settings) to 14 s (288 k-points, spin-polarised, light settings) on 4 vCPUs (AMD EPYC), summing to 50 s.", "Our DFT code, r²SCAN relaxation (5 atoms, 400 k-points, 5 steps): 24 s on 4 vCPUs (AMD EPYC).", "Our DFT code, r²SCAN relaxation (5 atoms, 864 k-points, 4 steps): 10 s on 16 vCPUs (AMD EPYC).", "Our DFT code, r²SCAN single point with band energies (5 atoms, 400 k-points, bands at 184 k-points): 30 s on 4 vCPUs (AMD EPYC).", "Our DFT code, r²SCAN single point with density of states (5 atoms, 243 k-points, 1,944-point k-mesh for the density of states): 21 s on 4 vCPUs (AMD EPYC).", "Our DFT code, r²SCAN+SOC single point with density of states (5 atoms, 243 k-points, 1,944-point k-mesh for the density of states): 25 s on 16 vCPUs (AMD EPYC).", "Together these used 18 vCPU-minutes."]}}